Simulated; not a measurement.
{"formula": "Ni2CuB", "space_group": "C2/m", "property": "Bader charges", "method": {"name": "r²SCAN, with Bader's analysis of the density", "program": "our DFT code", "known_error": "In our tests on over 100 crystals, our DFT code's and VASP's mean charges of an element differed by 0.01 e in the median, and by about 0.3 e at most, in perchlorates, where our DFT code's match a calculation with all the electrons."}, "notes": ["Sites are numbered by element in the order of the structure's list, and are given only where an element's atoms differ by 0.05 e or more.", "A Bader charge is not an oxidation state: in a salt it's usually smaller, and in an alloy it also counts how the atoms share the space.", "Our own script averages the atoms' charges, and gives any maximum of the density on a bond between two like atoms of a non-metal or metalloid to those atoms.", "Electrons between the atoms, as in an electride, count as an atom's unless the density has a maximum there."], "values": {"mean_charges_e": {"Ni": 0.05, "Cu": 0.07, "B": -0.18}, "charges_of_unlike_sites_e": {"Ni1": 0.09, "Ni2": 0.01}, "mean_basin_volumes_Å3": {"Ni": 10.0, "Cu": 11.4, "B": 6.6}}, "structure": {"cell": {"a": 9.45, "b": 2.759, "c": 5.842, "beta": 93.6}, "sites": [["Ni", "4i", 0.0393, 0, 0.2991], ["Ni", "4i", 0.2314, 0, 0.666], ["Cu", "4i", 0.3682, 0, 0.0327], ["B", "4i", 0.4061, 0, 0.4447]], "relaxed_in": "r²SCAN", "starting_structure": "a calculated one from the Alexandria database"}, "ground_state": {"method": "r²SCAN", "program": "our DFT code", "energy_above_hull_meV_per_atom": 43, "magnetic_order": "none"}, "run_times": {"this_property": ["Our DFT code, r²SCAN single point with Bader charges (8 atoms, 1,152 k-points): 20 s on 16 vCPUs (AMD EPYC)."]}}